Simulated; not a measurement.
{"formula": "ZnGeO3", "space_group": "R-3", "property": "point defect", "of": {"defect": "interstitial H"}, "method": {"name": "HSE06 supercell at one k-point, with the atoms held where r²SCAN left them after a search in PBEsol, and corrected for its size", "program": "VASP 6.6.1, with our DFT code for the band gap and the permittivities, and pydefect 0.10.1 for the correction", "known_error": "Hydrogen's levels were 0.09 eV from measured ones on average in eight semiconductors, though in wide gaps it came out deep where a shallow state is also seen."}, "notes": ["Charges from +1 to −1 were calculated, in a supercell of 80 atoms whose images lie 9.9 Å apart. There, at one mean-value k-point, away from Γ, VASP relaxed ten defect structures with PBEsol, and then, with r²SCAN, the best at each charge that the defect held. A relaxation stops, often at its first step in the second functional, once it is predicted to gain under 4 meV more in the first or 8 meV in the second, and that gain is counted. One that runs out of steps may have up to 50 meV left. The size correction (after Kumagai and Oba) uses a static permittivity of 11.9 to 18.6 by axis.", "Only its likeliest places were calculated, so a lower one may have been missed. Only the nearest neighbours are listed, so longer bonds may be left out.", "The remaining notes are on the crystal's structure and ground state.", "The gap in r²SCAN is typically 20 to 30% too narrow, by our tests."], "caution": "Some of these results are doubtful; see the notes after them.", "structure": {"cell": {"a": 4.966, "c": 13.852}, "sites": [["Zn", "6c", 0, 0, 0.1326], ["Ge", "6c", 0, 0, 0.3437], ["O", "18f", 0.015, 0.3765, 0.9237]], "relaxed_in": "r²SCAN", "starting_structure": "a calculated one from the Materials Project"}, "values": {"host_band_gap_eV": 4.42, "stable_charges": [1, 0], "transition_levels": [{"charges": "+1/0", "above_valence_band_eV": 4.4, "below_conduction_band_eV": 0.02, "kind": "shallow donor"}]}, "ground_state": {"method": "r²SCAN", "program": "our DFT code", "energy_above_hull_meV_per_atom": 16, "magnetic_order": "none"}, "notes_on_the_results": {"notes": ["VASP then ran HSE06 on two of the defect's structures and on the perfect cell, with the atoms held. Those are the states that were stable in r²SCAN or might become so, and the hybrid hasn't tested any other charge. The valence-band top is the perfect cell's highest level, moved by r²SCAN's step from its k-point to the true top, and the gap of 4.4 eV is HSE06's by our DFT code.", "As the Fermi level rises through the gap, the defect's charge goes from +1 to 0. (+1/0) is shallow: no deeper state of its electron was found, and a hydrogen-like model with a calculated band mass of 0.26 free-electron masses binds it by roughly 0.019 eV. No negative state was found to be stable in the gap.", "Counting from the valence-band top, the study from r²SCAN's energies, in the same gap, has (+1/0) shallow, about 0.019 eV from the conduction-band bottom by a hydrogen-like model.", "At a charge of +1, it has 1 O at 1.00 Å.", "In HSE06 some of the charge is in a band at a charge of 0, so that state is left out.", "These further numbers aren't settled. A state at a charge of 0 isn't counted, since some of the charge is in a band. If it is counted, then by HSE06's own states, at +1 and 0, (+1/0) lies 0.84 eV inside the conduction band. The energy of so spread an electron depends on the cell. At its one k-point, the perfect crystal's lowest empty level lies 1.14 eV above the conduction-band bottom, and the electron gains up to 0.17 eV by exchange with itself.", "A shallow level's depth isn't the hybrid's own, since the model takes its mass and permittivity from the study in r²SCAN. HSE06 often makes so wide a gap too narrow, by a few tenths of an eV or, in the widest, by over 2 eV, so levels may lie further from one edge or both than is given, and one just inside the true gap may be missed.", "The remaining notes are on the crystal's structure and ground state.", "Learned potentials relaxed some other structures of this formula and put them higher, and DFT didn't calculate them, so one may still be lower."]}, "run_times": {"this_property": ["Our DFT code, r²SCAN single point (10 atoms, 98 k-points): 5 s on 4 vCPUs (Intel Xeon 6975P-C).", "Our DFT code, HSE06 single point with band energies (10 atoms, 4×4×4 k-mesh, bands at 1 k-point): 23 s on 16 vCPUs (AMD EPYC).", "Our DFT code, r²SCAN single point with band energies (10 atoms, 6×6×6 k-mesh, bands at 4 k-points): 7 s on 4 vCPUs (Intel Xeon Platinum 8175M).", "Our DFT code, r²SCAN DFPT Γ-point phonons, permittivity and Born charges with their ground state (10 atoms, 98 k-points, further k-points of its own for the field's response): 24 s on 4 vCPUs (AMD EPYC).", "pydefect, finite-size charge corrections, 12 runs: 2 to 3 s each on 4 vCPUs (AMD EPYC), summing to 25 s.", "Its runs, timed or not, include those on the perfect crystal, and the semilocal search for the defect's structures."]}}